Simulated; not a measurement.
{"formula": "Er2Pd2In", "space_group": "P4/mbm", "property": "electric field gradients and quadrupole couplings", "method": {"name": "r²SCAN", "program": "our DFT code", "known_error": "In our tests on 74 crystals, 83 quadrupole couplings of various elements lay typically 10% from the measured ones, and within 25% four times in five, though small ones can be far off."}, "notes": ["The gradients are for atoms at rest. Vzz is the tensor's principal value of largest size. A coupling is the size of eQVzz/h, for the isotope's tabulated quadrupole moment Q (Stone, IAEA, INDC(NDS)-0833, 2021).", "Spin–orbit coupling is left out, which can move the gradients at and beside In. In our tests it moved some heavy elements' by next to nothing, and Bi's in Bi₂Se₃ by over half.", "The gradient at Pd is what is left of large parts that cancel. In our repeats of gradients over 0.3 × 10²¹ V/m² that passed our other checks, our DFT code's and VASP's sizes differed by over a quarter at 3 of 36 sites of Pd and 12 of 55 of Pt.", "In our tests on five metals of lanthanides with 4f in the core, each relaxed in both codes, our DFT code's and VASP's gradients at atoms other than the lanthanide and Pt differed by up to a quarter, and small ones and their asymmetries by more.", "Any hyperfine field from the 4f moments of Er is left out.", "The remaining notes are on the crystal's structure and ground state.", "Er is calculated as trivalent, with its 4f electrons held in the core, so their moment and levels are left out. Its PAW file is pslibrary's, regenerated with an added f projector that was set by agreement with VASP."], "caution": "Some of these results are doubtful; see the notes after them.", "structure": {"cell": {"a": 7.67, "c": 3.606}, "sites": [["Er", "4g", 0.1731, 0.6731, 0], ["Pd", "4h", 0.372, 0.872, 0.5], ["In", "2b", 0, 0, 0.5]], "relaxed_in": "r²SCAN", "starting_structure": "a calculated one from the Materials Project"}, "values": {"sites": {"Er": {"Vzz_1e21_V_per_m2": null}, "Pd": {"Vzz_1e21_V_per_m2": 12.1, "asymmetry": 0.23, "isotope": "105Pd", "quadrupole_coupling_size_MHz": 194, "highest_NQR_line_MHz": 57.5}, "In": {"Vzz_1e21_V_per_m2": 9.53, "asymmetry": 0.0, "Vzz_axis": "along c", "isotope": "115In", "quadrupole_coupling_size_MHz": 178, "highest_NQR_line_MHz": 29.6}}}, "ground_state": {"method": "r²SCAN", "program": "our DFT code", "energy_above_hull_meV_per_atom": 0, "magnetic_order_without_4f_moments": "none"}, "notes_on_the_results": {"notes": ["In 10²¹ V/m², Vzz comes out as +8.96 (asymmetry 0.36) at Er. That isn't given as a value, since the 4f electrons are frozen as a round shell, which leaves out their own gradient.", "By Löwdin's projections, In's p orbital along the axis of Vzz holds 0.71 electrons, and the two across it 0.87 each on average. These counts move charge from anions to cations, so they compare only between sites with like neighbours, and to about 0.03 electron. In our tests an imbalance of under 0.2 electron followed the gradient poorly.", "At Pd, a coarser mesh of k-points may change the gradient by up to a quarter, or by 0.04 × 10²¹ V/m² where it is small.", "The remaining notes are on the crystal's structure and ground state.", "Learned potentials relaxed some other structures of this formula and put them higher, and DFT didn't calculate them, so one may still be lower."]}, "run_times": {"this_property": ["Our DFT code, r²SCAN single point with electric field gradients (10 atoms, 1,944 k-points): 21 s on 16 vCPUs (AMD EPYC).", "Our DFT code, r²SCAN single point with electric field gradients (10 atoms, 882 k-points): 34 s on 4 vCPUs (AMD EPYC).", "Our DFT code, r²SCAN single point (10 atoms, 400 k-points): 30 s on 4 vCPUs (AMD EPYC).", "Together these used 9.9 vCPU-minutes."]}}